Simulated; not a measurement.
{"material": "amorphous Zr₄₃Hf₃₇Mg₂₀ oxynitride with 7% N", "family": "amorphous high-κ oxides", "design": {"base": "Zr", "second": "Mg", "second_percent": 20, "third": "Hf", "third_percent": 37, "fourth": null, "fourth_percent": 0, "nitrogen": 7}, "nominal_atomic_percent": {"Hf": 13.51, "Mg": 7.3, "N": 4.44, "O": 59.05, "Zr": 15.7}, "method": "One cell of this glass, which learned potentials quenched from the melt and DFT then relaxed. One cell's values scatter about the glass's. Springs kept the hot anions from pairing. So fast a quench leaves more disorder than a real glass has, and the composition may really crystallise or unmix. VASP then calculated the cells in r²SCAN+rVV10 at one k-point, without spin. A cell counts as relaxed if no force is over 0.15 eV/Å. A learned potential proposes how the ions follow a strain or a field, and directions in which it slides are pinned. That can leave one cell's modulus a fifth too high. The moduli are Voigt's averages, an upper bound. Neighbours are counted within 1.32 times the cation's usual distance to its three nearest anions, and their means are over the cations. The mean bond length averages each kind of bond's median. The formation energy is from the elements' crystals and molecules, whose runs had their own cutoff and k-meshes, with no correction. The electrons' responses are plain r²SCAN's. The spectrum is of independent electrons on a finer mesh, with the empty bands raised by HSE06's shift. Tauc's line is fitted where α is 30,000 to 200,000 per cm, and no gap is given where it ends well below the cells' lowest transitions. The index is at 633 nm, from ε∞ in a finite field, with that spectrum's dispersion.", "check_against_measurements": {"summary": "Against measurements on dense films and bulk glasses of oxides and oxynitrides, this method's mean error, and its root-mean-square error in a change, were: density 1% low and 5% (45 cases); Young's modulus 18% low and 21% (29 cases); index 1% high and 3% (34 cases); dielectric constant κ 3% low and 37% (76 cases); Tauc gap 13% low and 23% (31 cases, and 1 with no value). Over amorphous materials of all sorts, they were 1% high and 2% for 50 bond lengths, and 1% high and 13% for 53 coordination numbers. No formation energy or thermal conductivity was compared.", "properties": {"density": {"bar": "met", "least_change_taken_as_resolved": "12%"}, "Young's modulus": {"bar": "missed, with an error in a change of 21% (23% among films), against a bar of 11% and 64% for predicting no change", "least_change_taken_as_resolved": "26%"}, "refractive index": {"bar": "missed, with an error in a change of 4.1% among films, against a bar of 3.5% and 19% for predicting no change", "least_change_taken_as_resolved": "7%"}, "dielectric constant κ": {"bar": "missed, with an error in a change of 37% (45% among films), against a bar of 15% and 90% for predicting no change", "least_change_taken_as_resolved": "57%"}, "Tauc gap": {"bar": "missed, with an error in a change of 23%, against a bar of 9% and 39% for predicting no change", "least_change_taken_as_resolved": "26%"}, "mean bond length": {"bar": "missed, with an error in a change of 2.7% among films, against a bar of 2% and 22% for predicting no change", "least_change_taken_as_resolved": "4%"}, "mean coordination number": {"bar": "missed, with an error in a change of 13% (15% among films), against a bar of 10% and 69% for predicting no change", "least_change_taken_as_resolved": "17%"}}}, "known_limit": "In the comparison with measurements, five of nine films with much La or Zr had a calculated κ of 1.6 to 1.8 times the measured one, though two of LaLuO₃ had a third too little. So a rise in κ that comes from adding either may not be real.", "atoms_in_the_cell": {"Hf": 13, "Mg": 8, "N": 4, "O": 60, "Zr": 16}, "density_g_per_cm3": 6.659, "youngs_modulus_gpa": 157.572, "mean_coordination": 5.919, "mean_bond_length_angstrom": 2.095, "formation_energy_ev_per_atom": -3.453, "bulk_modulus_gpa": 128.743, "shear_modulus_gpa": 60.791, "failures": [], "structure_from_the_learned_potential": {"cubic_cell_side_angstrom": 10.767, "positions_angstrom": {"Hf": [[0.721, 9.601, 0.576], [8.946, 0.131, 6.334], [5.857, 6.402, 5.167], [3.287, 10.212, 8.987], [1.77, 2.138, 7.859], [1.16, 9.939, 5.57], [10.602, 4.815, 10.435], [3.026, 6.942, 9.843], [0.444, 7.184, 2.789], [2.33, 4.32, 4.604], [5.92, 7.8, 2.424], [10.318, 2.297, 4.05], [8.743, 10.105, 2.543]], "Mg": [[3.859, 2.204, 10.157], [8.163, 2.788, 8.862], [1.125, 1.737, 0.477], [10.622, 7.804, 8.207], [5.95, 0.798, 7.244], [8.109, 6.147, 8.053], [5.632, 4.043, 3.385], [2.933, 1.807, 2.671]], "N": [[10.008, 8.672, 1.748], [2.733, 10.49, 4.375], [4.494, 8.382, 3.839], [7.304, 6.679, 1.195]], "O": [[6.913, 3.913, 1.822], [8.125, 1.563, 5.087], [10.574, 3.109, 0.66], [9.657, 6.334, 9.464], [4.705, 0.736, 2.418], [1.806, 5.569, 3.0], [5.822, 2.653, 4.728], [1.943, 0.215, 1.554], [10.699, 0.816, 5.462], [1.576, 6.867, 8.37], [4.866, 9.057, 1.145], [1.706, 5.602, 0.128], [7.858, 9.686, 0.456], [7.374, 1.151, 2.123], [3.741, 5.654, 8.381], [1.929, 8.272, 1.854], [7.695, 1.368, 10.312], [9.989, 6.03, 1.349], [4.344, 5.945, 0.475], [9.217, 3.628, 2.877], [6.19, 4.951, 6.565], [7.331, 7.47, 6.511], [3.731, 3.665, 3.165], [4.441, 8.263, 9.18], [3.642, 2.678, 8.084], [10.377, 0.477, 0.017], [5.306, 5.96, 3.154], [4.821, 7.594, 6.527], [2.439, 8.593, 6.427], [7.44, 10.279, 7.754], [5.288, 3.509, 10.1], [2.134, 8.903, 10.03], [0.528, 3.757, 8.675], [2.013, 0.201, 7.328], [6.587, 2.572, 7.584], [9.834, 1.014, 2.585], [0.368, 8.416, 4.419], [7.259, 4.831, 4.421], [8.72, 9.719, 4.561], [2.759, 2.928, 0.869], [5.878, 10.627, 5.455], [1.328, 5.747, 5.745], [9.758, 6.315, 3.982], [10.098, 9.238, 6.782], [4.708, 10.14, 7.563], [4.732, 0.413, 10.111], [9.786, 6.567, 6.842], [9.706, 3.678, 5.428], [8.668, 4.251, 7.584], [7.403, 7.312, 3.92], [9.401, 1.23, 8.037], [7.611, 7.99, 9.213], [6.472, 5.566, 9.019], [2.183, 1.143, 9.662], [10.168, 8.959, 9.758], [6.746, 9.691, 2.762], [1.505, 3.263, 6.207], [3.891, 5.329, 5.445], [1.383, 2.741, 3.558], [8.409, 4.055, 10.464]], "Zr": [[10.633, 4.677, 6.886], [2.859, 6.641, 6.751], [8.61, 2.607, 1.201], [6.361, 5.066, 0.155], [6.066, 10.746, 0.853], [8.838, 7.624, 0.146], [7.599, 3.488, 5.899], [5.161, 4.173, 8.135], [9.104, 7.767, 5.28], [3.034, 4.792, 1.536], [8.889, 10.641, 9.543], [8.283, 5.53, 2.776], [4.169, 9.451, 5.499], [6.174, 8.509, 7.98], [3.325, 9.606, 2.552], [6.254, 0.961, 3.897]]}}, "structure_relaxed_by_dft": {"cubic_cell_side_angstrom": 10.756, "positions_angstrom": {"Hf": [[0.715, 9.607, 0.571], [8.929, 0.133, 6.326], [5.846, 6.393, 5.155], [3.266, 10.186, 8.962], [1.742, 2.125, 7.859], [1.151, 9.926, 5.572], [10.59, 4.808, 10.434], [3.015, 6.934, 9.845], [0.449, 7.17, 2.788], [2.333, 4.319, 4.602], [5.917, 7.784, 2.412], [10.299, 2.29, 4.063], [8.734, 10.09, 2.529]], "Mg": [[3.845, 2.195, 10.134], [8.159, 2.779, 8.848], [1.128, 1.739, 0.487], [10.599, 7.795, 8.196], [5.925, 0.808, 7.258], [8.104, 6.141, 8.039], [5.639, 4.031, 3.366], [2.934, 1.819, 2.662]], "N": [[10.004, 8.654, 1.738], [2.737, 10.484, 4.382], [4.487, 8.371, 3.833], [7.303, 6.662, 1.186]], "O": [[6.911, 3.897, 1.804], [8.135, 1.572, 5.07], [10.585, 3.116, 0.69], [9.649, 6.326, 9.447], [4.706, 0.749, 2.404], [1.817, 5.568, 3.004], [5.816, 2.654, 4.725], [1.942, 0.225, 1.564], [10.694, 0.824, 5.484], [1.565, 6.857, 8.364], [4.857, 9.045, 1.144], [1.703, 5.602, 0.14], [7.853, 9.666, 0.461], [7.387, 1.138, 2.123], [3.727, 5.642, 8.387], [1.924, 8.265, 1.841], [7.67, 1.368, 10.293], [9.987, 6.021, 1.349], [4.348, 5.954, 0.479], [9.206, 3.607, 2.872], [6.203, 4.955, 6.562], [7.315, 7.468, 6.49], [3.731, 3.658, 3.167], [4.423, 8.248, 9.15], [3.629, 2.662, 8.068], [10.333, 0.495, 0.045], [5.289, 5.944, 3.148], [4.808, 7.58, 6.518], [2.43, 8.588, 6.428], [7.428, 10.287, 7.75], [5.264, 3.513, 10.076], [2.127, 8.887, 10.023], [0.522, 3.742, 8.681], [1.999, 0.184, 7.33], [6.584, 2.574, 7.572], [9.84, 0.996, 2.607], [0.366, 8.409, 4.408], [7.255, 4.834, 4.411], [8.706, 9.719, 4.552], [2.759, 2.922, 0.865], [5.884, 10.621, 5.458], [1.331, 5.749, 5.728], [9.756, 6.309, 3.974], [10.074, 9.231, 6.774], [4.702, 10.126, 7.553], [4.719, 0.404, 10.092], [9.772, 6.566, 6.822], [9.698, 3.698, 5.414], [8.671, 4.245, 7.584], [7.395, 7.309, 3.897], [9.405, 1.228, 8.032], [7.621, 8.008, 9.191], [6.467, 5.57, 9.001], [2.161, 1.13, 9.656], [10.172, 8.961, 9.745], [6.732, 9.686, 2.75], [1.503, 3.269, 6.215], [3.899, 5.307, 5.464], [1.382, 2.732, 3.572], [8.425, 4.039, 10.448]], "Zr": [[10.629, 4.672, 6.885], [2.851, 6.635, 6.755], [8.625, 2.582, 1.19], [6.352, 5.057, 0.144], [6.058, 10.746, 0.85], [8.834, 7.615, 0.147], [7.595, 3.496, 5.893], [5.139, 4.167, 8.106], [9.09, 7.759, 5.262], [3.04, 4.786, 1.539], [8.863, 10.617, 9.526], [8.291, 5.509, 2.766], [4.163, 9.445, 5.498], [6.161, 8.494, 7.968], [3.32, 9.603, 2.544], [6.258, 0.958, 3.893]]}}, "run_times": ["melt and quench on the learned potential PET-MAD-S 1.6 (with VASP's single points, to correct its pressure), 6 runs (96 to 101 atoms): 6,429 to 9,370 s each on 4 vCPUs (AMD EPYC).", "r²SCAN+rVV10 relaxation in VASP, 6 runs (96 to 101 atoms): 229 to 1,396 s each on 16 vCPUs (AMD EPYC, Intel Xeon).", "r²SCAN response to a field in VASP, 4 runs (96 atoms): 1,296 to 2,192 s each on 16 vCPUs (AMD EPYC).", "r²SCAN+rVV10 force constants in VASP, 4 runs (96 atoms): 437 to 916 s each on 16 vCPUs (AMD EPYC, Intel Xeon).", "r²SCAN+rVV10 elastic constants in VASP, 5 runs (96 to 101 atoms): 882 to 1,302 s each on 16 vCPUs (AMD EPYC, Intel Xeon).", "HSE06 levels in VASP, 4 runs (96 atoms): 218 to 274 s each on 16 vCPUs (AMD EPYC, Intel Xeon).", "r²SCAN optical spectrum in VASP, 4 runs (96 atoms): 549 to 720 s each on 16 vCPUs (AMD EPYC, Intel Xeon).", "r²SCAN+rVV10 elastic constants in VASP, with no result: 809 s on 16 vCPUs (Intel Xeon)."]}